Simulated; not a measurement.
{"formula": "La2TeO6", "space_group": "P321", "property": "Bader charges", "method": {"name": "r²SCAN, with Bader's analysis of the density", "program": "our DFT code", "known_error": "In our tests on over 100 crystals, our DFT code's and VASP's mean charges of an element differed by 0.01 e in the median, and by about 0.3 e at most, in perchlorates, where our DFT code's match a calculation with all the electrons."}, "notes": ["Sites are numbered by element in the order of the structure's list, and are given only where an element's atoms differ by 0.05 e or more.", "A Bader charge is not an oxidation state: in a salt it's usually smaller, and in an alloy it also counts how the atoms share the space.", "Our own script averages the atoms' charges, and gives any maximum of the density on a bond between two like atoms of a non-metal or metalloid to those atoms.", "The values leave out spin–orbit coupling.", "The remaining notes are on the crystal's structure and ground state.", "The gap in r²SCAN is typically 20 to 30% too narrow, by our tests."], "values": {"mean_charges_e": {"La": 2.23, "Te": 3.42, "O": -1.32}, "charges_of_unlike_sites_e": {"La1": 2.26, "La2": 2.21}, "mean_basin_volumes_Å3": {"La": 19.3, "Te": 8.6, "O": 15.4}}, "structure": {"cell": {"a": 9.367, "c": 5.521}, "sites": [["La", "3e", 0.395, 0, 0], ["La", "3f", 0.7312, 0, 0.5], ["Te", "1a", 0, 0, 0], ["Te", "2d", "1/3", "2/3", 0.5144], ["O", "6g", 0.0608, 0.1883, 0.2065], ["O", "6g", 0.1409, 0.591, 0.3116], ["O", "6g", 0.2366, 0.473, 0.721]], "relaxed_in": "r²SCAN", "starting_structure": "a guess, made by putting other elements into another crystal's structure, and relaxing or resizing it with learned potentials"}, "ground_state": {"method": "r²SCAN", "program": "our DFT code", "energy_above_hull_meV_per_atom": 29, "magnetic_order": "none"}, "notes_on_the_results": {"notes": ["The remaining notes are on the crystal's structure and ground state.", "The crystal lies 29 meV per atom above another structure of this formula, one from the Materials Project in space group P2_12_12_1."]}, "run_times": {"this_property": ["Our DFT code, r²SCAN single point with Bader charges (27 atoms, 112 k-points): 15 s on 16 vCPUs (AMD EPYC)."]}}